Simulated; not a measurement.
{"material": "rutile TiO₂ with 1 Y for Ti and 1 interstitial H in 8 formula units, in the lowest arrangement found, stress-free", "wanted": "its energy against competing phases", "series": ["rutile TiO₂ with 1 M for Ti and 1 interstitial H in 8 formula units, in the lowest arrangement found, stress-free: M changes", "rutile TiO₂ with n times 1 Y for Ti and 1 interstitial H, in the lowest arrangement found, stress-free: the share changes", "rutile TiO₂ with 1 Y for Ti in 8 formula units, made neutral, in the lowest arrangement found, stress-free: what makes it neutral changes"], "method": "Plane-wave PAW DFT in VASP 6.6.1 (a patched build, r10), at 0 K and without spin, in a neutral periodic cell, Ti₇YHO₁₆. It has a cutoff of 600 eV, mostly the GW potentials, a correction for Pulay stress, and 16 k-points, moved a quarter of a step off Γ. The learned potential PET-MAD relaxed all 5 distinct arrangements of the added and missing atoms. It then searched for distortions from 184 shaken starts, and PBEsol relaxed its lowest 3 minima and went on from the lowest. The arrangements had two searches, of which the second and longer favoured symmetric ones, and replaced the first only if PBEsol put it 3 meV per formula unit lower. Each functional relaxed the atoms and the lattice itself, and went on downhill wherever a vibration at Γ was unstable, alone or with a strain, whose stiffness was taken from the learned potential. So only distortions with this cell's period were tried. Each other phase has its own search and relaxations, in a cell and on a k-mesh of its own. HSE06's energies are for the r²SCAN+rVV10 structures, as PBEsol's on a fine k-mesh plus the hybrid's change from it on a coarse one.", "definitions": "A formula unit is that of the undoped host, TiO₂, with its share of any added or missing atoms. Energies have no zero-point or thermal part, and no surfaces. A cell's framework is the bonds of the cations on Ti's sites, up to 1.3 times each one's mean length. The cell counts as its phase while it keeps most of the ideal framework's bonds, gains few others, and keeps roughly its shape, so it may be tilted, distorted, or rebuilt around a dopant. Coordinations are Hoppe's effective ones.", "known_errors": ["Against measurements, where the first method is judged by marks that were set beforehand.", "The enthalpy from undoped rutile to anatase, brookite and α-PbO₂-type TiO₂, in r²SCAN+rVV10, PBEsol, the LDA and HSE06: 3 changes are off by 169%, 287%, 240% and 305% of their mean size (mark 50%); the sign is right in 0, 0, 0 and 0 of 3 (mark 100%). That misses.", "Every method here puts undoped anatase, brookite and α-PbO₂-type TiO₂ below rutile, though all three are measured to lie above it.", "In four cases, finer k-meshes moved these energies by up to 1.5 meV per formula unit (6% of that difference), and HSE06's by up to 4 meV (1% of that one).", "A doped cell is one arrangement, and not an average over them. So the arrangement, and the cell's shape, can decide the sign of a change, and of a trend with the share.", "The learned potential slightly favours polar forms. Of the first 135 cells that were searched again from another seed, two ended lower, by 1 and 4 meV per formula unit. "], "the anatase phase's energy over the rutile one's, in meV per formula unit": {"r²SCAN+rVV10": 4.8, "PBEsol": -45.5, "LDA": -23.9, "HSE06": -73.6, "methods_agree_on_the_sign": "no"}, "changes": {"from": "rutile TiO₂, stress-free", "the anatase phase's energy over the rutile one's, in meV per formula unit": {"r²SCAN+rVV10": 9.1, "PBEsol": 17.3, "LDA": 10.7, "HSE06": 17.7, "methods_agree_on_the_sign": "yes"}}, "each_phase_in_r²SCAN+rVV10": {"rutile": {"space_group": "P1", "a_b_c_A": [4.754, 4.634, 3.027], "volume_per_formula_unit_A3": 33.3, "mean_bond_A_and_coordination": {"Ti": [1.936, 5.4], "Y": [2.208, 6.0], "H": [0.978, 1.0]}, "framework's_bonds": {"ideal": 48, "lost": 0, "new": 0}, "largest_shift_from_an_ideal_site_A": 0.32, "HSE06_gap_eV": 3.79}, "anatase": {"space_group": "P1", "a_b_c_A": [3.77, 3.806, 10.08], "volume_per_formula_unit_A3": 36.15, "mean_bond_A_and_coordination": {"Ti": [1.94, 5.7], "Y": [2.216, 5.8], "H": [0.972, 1.0]}, "framework's_bonds": {"ideal": 48, "lost": 1, "new": 0}, "largest_shift_from_an_ideal_site_A": 0.79, "HSE06_gap_eV": 3.8}}, "run_times": ["a search with the learned potential PET-MAD, 2 runs (25 atoms): 108 to 110 s each on 16 vCPUs (Intel Xeon).", "a search with the learned potential PET-MAD, 2 runs (25 atoms): 204 to 208 s each on 32 vCPUs (AMD EPYC).", "PBEsol relaxation in VASP, 10 runs (25 atoms): 221 to 1,152 s each on 16 vCPUs (AMD EPYC, Intel Xeon).", "PBEsol forces on displaced atoms in VASP, 22 runs (25 atoms): 744 to 1,534 s each on 16 vCPUs (AMD EPYC, Intel Xeon).", "r²SCAN+rVV10 relaxation in VASP, 3 runs (25 atoms): 588 to 1,368 s each on 16 vCPUs (AMD EPYC).", "PBEsol permittivity and Born charges by perturbation theory in VASP, 3 runs (25 atoms): 576 to 1,629 s each on 16 vCPUs (AMD EPYC, Intel Xeon).", "r²SCAN+rVV10 forces on displaced atoms in VASP, 13 runs (25 atoms): 597 to 1,413 s each on 16 vCPUs (AMD EPYC, Intel Xeon).", "r²SCAN+rVV10 relaxation under constant forces in VASP, 2 runs (25 atoms): 1,435 to 1,686 s each on 16 vCPUs (AMD EPYC, Intel Xeon).", "r²SCAN+rVV10 levels on a fine mesh in VASP (25 atoms): 396 s on 16 vCPUs (Intel Xeon).", "PBEsol relaxation under constant forces in VASP, 2 runs (25 atoms): 352 to 445 s each on 16 vCPUs (AMD EPYC).", "PBEsol levels on a fine mesh in VASP, 3 runs (25 atoms): 280 to 379 s each on 16 vCPUs (AMD EPYC).", "LDA relaxation in VASP, 2 runs (25 atoms): 387 to 418 s each on 16 vCPUs (AMD EPYC).", "LDA forces on displaced atoms in VASP, 9 runs (25 atoms): 136 to 1,428 s each on 16 vCPUs (AMD EPYC, Intel Xeon).", "LDA permittivity and Born charges by perturbation theory in VASP (25 atoms): 1,762 s on 16 vCPUs (AMD EPYC).", "LDA relaxation under constant forces in VASP, 2 runs (25 atoms): 377 to 380 s each on 16 vCPUs (AMD EPYC).", "LDA levels on a fine mesh in VASP (25 atoms): 716 s on 16 vCPUs (AMD EPYC).", "HSE06 single point in VASP, 2 runs (25 atoms): 678 to 762 s each on 32 vCPUs (AMD EPYC).", "dielectric-dependent hybrid single point in VASP (25 atoms): 526 s on 32 vCPUs (AMD EPYC)."]}